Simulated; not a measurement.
{"formula": "NaCd2AlO4", "space_group": "I-42m", "property": "electric field gradients and quadrupole couplings", "method": {"name": "r²SCAN", "program": "dft", "known_error": "In our tests on 74 crystals, 83 quadrupole couplings of various elements lay typically 10% from the measured ones, and within 25% four times in five, though small ones can be far off."}, "notes": ["The gradients are for atoms at rest. Vzz is the tensor's principal value of largest size. A coupling is the size of eQVzz/h, for the isotope's tabulated quadrupole moment Q (Stone, IAEA, INDC(NDS)-0833, 2021).", "The remaining notes are on the crystal's structure and ground state.", "The gap of an oxide of Zn, Cd, In or tetravalent Sn in r²SCAN is often half the real one."], "values": {"sites": {"Na": {"Vzz_1e21_V_per_m2": 1.76, "asymmetry": 0.0, "isotope": "23Na", "quadrupole_coupling_size_MHz": 4.43, "highest_NQR_line_MHz": 2.21}, "Cd": {"Vzz_1e21_V_per_m2": 3.51, "asymmetry": 0.0}, "Al": {"Vzz_1e21_V_per_m2": 0.62, "asymmetry": 0.0, "Vzz_axis": "along c", "isotope": "27Al", "quadrupole_coupling_size_MHz": 2.19, "highest_NQR_line_MHz": 0.657}, "O": {"Vzz_1e21_V_per_m2": -3.96, "asymmetry": 0.5, "isotope": "17O", "quadrupole_coupling_size_MHz": 2.45, "highest_NQR_line_MHz": 0.704}}}, "structure": {"cell": {"a": 5.14, "c": 8.516}, "sites": [["Na", "2a", 0, 0, 0], ["Cd", "4d", 0, 0.5, 0.25], ["Al", "2b", 0, 0, 0.5], ["O", "8i", 0.2054, 0.2054, 0.3879]], "relaxed_in": "r²SCAN", "starting_structure": "a calculated one from the Alexandria database"}, "ground_state": {"method": "r²SCAN", "program": "dft", "energy_above_hull_meV_per_atom": 65, "magnetic_order": "none"}, "notes_on_the_results": {"notes": ["By Löwdin's projections, Al's p orbital along the axis of Vzz holds 0.48 electrons, and the two across it 0.46 each on average. These counts move charge from anions to cations, so they compare only between sites with like neighbours, and to about 0.03 electron. In our tests an imbalance of under 0.2 electron followed the gradient poorly."]}, "run_times": {"this_property": ["r²SCAN single point with electric field gradients (8 atoms, 300 k-points): 6 s on 4 vCPUs (AMD EPYC).", "r²SCAN single point (8 atoms, 300 k-points): 6 s on 4 vCPUs (AMD EPYC).", "Together these used 48 vCPU-seconds."]}}